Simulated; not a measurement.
{"formula": "ZrRhIr", "space_group": "P6_3/mmc", "property": "plasma frequency and Fermi velocity", "method": {"name": "r²SCAN", "program": "The DFT code and BoltzTraP2 26.3.1", "known_error": "In our tests on 28 metals, its plasma frequencies missed the measured ones by 13% in the median and were mostly too high, most of all in the magnets Fe and FeSn, at 1.7 and 2.6 times the measured."}, "notes": ["BoltzTraP2 interpolated the bands from 2737 irreducible k-points. The sums over the Fermi surface are at 300 K, without spin–orbit coupling. The plasma frequency is Drude's, unscreened. All electrons are taken to have one mean free path λ, which isn't calculated. Correlations that make electrons heavier are left out."], "values": {"plasma_frequency_eV": 4.34, "rms_fermi_velocity_1e5_m_per_s": 4.32, "resistivity_times_mean_free_path_1e-16_ohm_m2": 12.9, "lowest_plasma_frequency_eV": 3.73, "highest_plasma_frequency_eV": 5.36, "resistivity_times_mean_free_path_along_best_axis_1e-16_ohm_m2": 8.77, "resistivity_times_mean_free_path_along_worst_axis_1e-16_ohm_m2": 16.9}, "structure": {"cell": {"a": 4.493, "c": 5.523}, "sites": [["Zr", "2c", "1/3", "2/3", 0.25], ["Rh", "2d", "1/3", "2/3", 0.75], ["Ir", "2a", 0, 0, 0]], "relaxed_in": "r²SCAN", "starting_structure": "a calculated one from the Alexandria database"}, "ground_state": {"method": "r²SCAN", "program": "dft", "energy_above_hull_meV_per_atom": 57, "magnetic_order": "none"}, "notes_on_the_results": {"notes": ["The plasma frequency is 3.73 eV in the ab plane and 5.36 along c, with a root mean square of 4.34. On their own k-mesh, these sums have 0.62 states per eV and atom at the Fermi level.", "The resistivity times λ is 16.9 × 10⁻¹⁶ Ω m² in the ab plane and 8.77 along c, with a harmonic mean of 12.9."]}, "run_times": {"this_property": ["r²SCAN single point with band energies, 6 runs (6 atoms, 567 k-points): from 17 s (bands at 80 k-points) to 38 s (bands at 320 k-points) on 4 vCPUs (Intel Xeon), summing to 2.6 min.", "r²SCAN single point with band energies, 4 runs (6 atoms, 567 k-points): from 7 s (bands at 432 k-points) to 20 s (bands at 1,369 k-points) on 16 vCPUs, summing to 45 s.", "BoltzTraP2, band interpolation and Boltzmann transport, 5 runs (6 atoms, 4 bands): from 5 s (80 irreducible k-points) to 77 s (2,737 irreducible k-points) on 4 vCPUs (AMD EPYC), summing to 1.8 min.", "Together these used 30 vCPU-minutes."]}}